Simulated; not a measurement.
{"step": "Rh(EtCp)(chd)* → Rh(cyclo[C(CHCH3)CHCHCHCH])(chd)* + H*", "covered_by": "(EtCp)*, 2 in the cell, or 1.1 a nm²", "abbreviations": {"EtCp": "ethylcyclopentadienyl, C7H9", "chd": "1,3-cyclohexadiene, C6H8"}, "face": "Rh(211)", "about": "Part of a network of reactions for the thermal atomic layer deposition of Rh on itself. The slab was cut from the crystal at rev-vdW-DF2's lattice (a = 3.811 Å), and is 8.4 Å thick, with its lowest 50% of atoms held. It has (111) terraces three atoms wide, between (100) steps. In rev-vdW-DF2's tests of this slab with Cl, CO and an adatom, a finer k-mesh than the energies' moved an energy of adsorption by up to 0.02 eV (1.3%), a wider cell (where the site was the same) by 0.006 eV (0.4%), and more held layers by 0.03 eV (1.7%), where the percentages are of those energies' mean size. The clean slab has no moment in rev-vdW-DF2, but r²SCAN+rVV10 has a magnetic state that is 2 meV an atom lower, which isn't used.", "method": "Plane-wave PAW DFT in our DFT code. rev-vdW-DF2 made the structures and vibrations, from starts that learned potentials proposed, and r²SCAN+rVV10, optB88-vdW and RPBE are single points on those structures. optB88-vdW is close kin to rev-vdW-DF2, so their agreement shows little. RPBE has no dispersion, so it binds large fragments too weakly, to the slab and to each other. A star marks what is adsorbed. Energies are electronic, with no zero-point energy unless they say so. PET-MAD ran with D3 dispersion. The slab is Rh120, with its lowest 60 atoms held, in a cell of 1.78 nm² by 27.5 Å, with a dipole correction. Its k-mesh is 2×2 shifted for structures and 2×2 shifted for energies, which are extrapolated from a Gaussian smearing of 0.2 eV. Each energy had a search for lower electronic states. rev-vdW-DF2's also tested for a magnet, and the other methods have spin only where it found one. In a bond or a structure the slab's atoms are marked (s) and the layer's (l), and z is from the slab's highest atom under the layer alone. Atoms count as bonded within 1.22 times the sum of their covalent radii plus 0.1 Å, and hollows of different stacking aren't told apart. Wavenumbers are with the slab held still, so by the reduced mass the stretch of a bond to one of its atoms is too low, by up to about half where that atom is much the lighter. The layer is held still too, so the stretch of a heavy atom's bond to one of its light atoms can be several times too low. The layer's copies are spectators, and whatever the equation names is added to them. Every structure has that same count, which stay whole on the slab but are arranged anew, and its energy is taken against the layer alone, as its own search arranged it, which needn't be the lowest way. What is added can squeeze the spectators into the rest of a small cell, which can cost more than on a wide face at this coverage. Only a metal atom that is added, bare or in a complex, may bond to spectators, and not if one of its ligands is their like. Any other bond to one counts as another species, and so as another step. Whether such a layer would form, or last at a process's temperature, isn't tested here. Each reactant and product is at its lowest found, in a cell of its own with the whole layer. But Rh(EtCp)(chd)* was sought by landing the free molecule, so a lower form may lie behind a barrier. A path may pass through such a form, and the values still count from the given one.", "the_layer_alone_in_rev-vdW-DF2": {"copies_by_their_bonds": {"C to 1 Rh (×5)": 2}}, "search": "The learned potential PET-MAD began 18 scans and 40 guesses with the bonds half made, tried tops in 112 further arrangements of the spectators, and refined the lowest. DFT tried 2 of its lowest paths, and a lower one may exist. Moves between sites, of the spectators too, are taken to be faster than the step.", "known_errors": ["Against 15 barriers of small molecules on Ru, Rh, Ir and NiAl, derived from measurements (three are those of functionals that match molecular beams, one of them RPBE), the mean absolute error was 0.41 eV (46% of the mean size) in rev-vdW-DF2, 0.50 (55%) in r²SCAN+rVV10, 0.35 (39%) in optB88-vdW and 0.16 (18%) in RPBE. On average rev-vdW-DF2 put the 7 from the gas 0.56 eV (77%) too low, the 5 splittings on the surface 0.29 eV (31%) too low and the 3 recombinations 0.28 eV (22%) too high. In rev-vdW-DF2, 29 differences between them of over 0.2 eV (0.87 on average) were 58% off, and 86% had the right sign. So rev-vdW-DF2 missed our pass mark (0.2 eV and 25%, with differences under 50% off and 85% right in sign). RPBE met it. Trends between faces are barely tested. No measured case had a halogen, a precursor or a large ligand, or was on Mo or a silicide.", "In all 26 whole reactions that were checked against tabulated enthalpies (of metal halides, carbonyls and RuO₄), all four methods put the way from the gaseous precursor to the film too far uphill, by a mean 1.6 to 1.9 eV a molecule (47% to 57% of the mean size). Their spread doesn't show this error, and how it's shared among the steps is unknown.", "That check is of clean faces. Among spectators only two values were checked, water's binding among O on Ru and CO's barrier to burning among O on Rh (with 0.44 of a layer, against the measured 0.5), and the mean absolute error was 0.18 eV (20% of the mean size) in rev-vdW-DF2, 0.33 (37%) in r²SCAN+rVV10, 0.18 (21%) in optB88-vdW and 0.27 (30%) in RPBE. These are too few for a pass.", "A lower arrangement may exist. A fragment that is no step's reactant has seldom had such a start.", "Of 161 random states and tops on covered faces, a search twice as long from another seed found one lower by over 0.1 eV for 29 (18%), by 1.12 eV at most, and only a higher one for 25. It found one for 1 of the 2 that had none.", "In 14 random cases with no spin in the narrower cells, VASP's r²SCAN+rVV10 gave the saddles' heights over their two ends within 0.008 eV of this program's on average (1.0% of their mean size), and 0.04 eV at worst."], "outcome": "The top is a saddle that was converged on DFT's forces, with a negative curvature along its mode. DFT relaxations from its two sides gave the structures before and after it. Those could stop at 0.05 eV/Å, so either may be a shelf and no true minimum. It's the highest point of a path of several stages, not all of which DFT followed.", "top_above_the_reactants_eV": {"covered": {"rev-vdW-DF2": 0.67, "r²SCAN+rVV10": 0.66, "optB88-vdW": 0.68, "RPBE": 0.73, "range": "0.07 eV, 10% of their mean size (0.02 eV without RPBE)"}, "clean": {"rev-vdW-DF2": 0.74, "r²SCAN+rVV10": 0.72, "optB88-vdW": 0.81, "RPBE": 0.87}}, "top_above_the_free_molecule_eV": {"covered": {"rev-vdW-DF2": -2.57, "r²SCAN+rVV10": -3.17, "optB88-vdW": -2.54, "RPBE": 0.9, "range": "4.07 eV, 177% of their mean size (0.63 eV without RPBE)", "signs": "differ, but only by RPBE's"}, "clean": {"rev-vdW-DF2": -2.89, "r²SCAN+rVV10": -3.52, "optB88-vdW": -2.75, "RPBE": 0.43}}, "rise_of_the_top_from_the_clean_face_eV": {"rev-vdW-DF2": 0.32, "r²SCAN+rVV10": 0.35, "optB88-vdW": 0.21, "RPBE": 0.47, "range": "0.26 eV, 77% of their mean size (0.14 eV without RPBE)", "signs": "agree"}, "entrance": "PET-MAD pressed the molecule through the layer onto the slab and lifted it off in several ways, and DFT relaxed only the highest point of the lowest one or two, with the height of its centre held and springs that keep its bonds from stretching far, which can raise it. A point whose layer then moved by over 0.8 Å is passed over, so the easiest way in may be lower. It lay 5.0 Å from the slab, and at -0.25 eV against the free molecule in rev-vdW-DF2. So no clear barrier over the gas was seen, but the potential may hide one further in. The layer moved by up to 0.3 Å in that relaxation, so a point further in may lie higher.", "rates": {"about": "By transition-state theory, at kT/h over the highest in free energy of the top and the two sides, with no tunnelling, diffusion or count of equivalent paths. Where two fragments meet, a constant is per site, and is to be multiplied by both coverages. The adsorbate's atoms vibrate harmonically on a rigid slab, with imaginary modes and those under 50 cm⁻¹ raised to that, which understates the entropy of what is loosely bound. They leave out the layer's own vibrations and the entropy of its arrangements. The products apart have no energy here, so no rise to them is counted.", "°C": [200, 300, 400], "forward": {"rev-vdW-DF2_zero_point_change_to_the_top_eV": -0.17, "rev-vdW-DF2_prefactor_over_the_top_at_300_°C_per_s": "1.1e+13", "log10_rate_constant_per_s": {"rev-vdW-DF2": [7.6, 8.6, 9.4], "r²SCAN+rVV10": [7.8, 8.8, 9.5], "optB88-vdW": [7.5, 8.5, 9.3], "RPBE": [6.9, 8.1, 8.9], "range": [0.9, 0.7, 0.6], "range_without_RPBE": [0.3, 0.3, 0.2]}}, "from_the_gas": {"about": "Of an ideal gas that is trapped at every collision, and then either leaves or takes this step, on 15 sites a nm². It assumes a free way to where the path begins, which may be a ready hole in the layer, so the real chance may be orders of magnitude lower.", "collisions_per_site_and_s_at_10_Pa": [4900.0, 4400.0, 4100.0], "log10_chance_per_collision_if_the_way_in_is_free": {"rev-vdW-DF2": [0.0, 0.0, 0.0], "r²SCAN+rVV10": [0.0, 0.0, 0.0], "optB88-vdW": [0.0, 0.0, 0.0], "RPBE": [-13.2, -11.8, -10.9], "range": [13.2, 11.8, 10.9], "range_without_RPBE": [0.0, 0.0, 0.0]}}}, "in_rev-vdW-DF2": {"apart": {"Rh(EtCp)(chd)*": "Rh to 5 Rh; C to 1 Rh (×4); C to 2 Rh; H to 1 Rh"}, "along_the_path": {"before": {"eV_against_the_top_on_the_structures_mesh": -0.68, "parting_C6–H7_Å": 1.1, "bonded": "Rh to 5 Rh; C to 1 Rh (×4); C to 2 Rh"}, "top": {"eV_against_the_top_on_the_structures_mesh": 0.0, "parting_C6–H7_Å": 1.44, "bonded": "Rh to 5 Rh; C to 1 Rh (×6); H to 2 Rh"}, "after": {"eV_against_the_top_on_the_structures_mesh": -0.39, "parting_C6–H7_Å": 2.26, "bonded": "Rh to 5 Rh; C to 1 Rh (×6); H to 3 Rh"}}, "at_the_top": {"bonds_to_the_slab_Å": {"Rh1–Rh(s)": [2.62, 2.65, 2.65, 2.75, 2.79], "C6–Rh(s)": [2.33], "H7–Rh(s)": [1.77, 2.0], "C9–Rh(s)": [2.14], "C10–Rh(s)": [2.29], "C18–Rh(s)": [2.2], "C20–Rh(s)": [2.27], "C22–Rh(s)": [2.16]}, "own_bonds_Å": {"C2–C6": 1.51, "C6–C9": 1.45, "C9–C10": 1.47, "C10–C12": 1.42, "Rh1–C14": 2.42, "C12–C14": 1.41, "Rh1–C16": 2.15, "C9–C16": 1.47, "C14–C16": 1.45, "C18–C20": 1.43, "C20–C22": 1.45, "C22–C24": 1.53, "C24–C27": 1.54, "Rh1–C30": 2.19, "C18–C30": 1.47, "C27–C30": 1.53}, "bader_charge_e": -0.29, "bader_charges_e": {"Rh1": 0.2, "C2": 0.03, "C6": -0.05, "C9": -0.08, "C10": -0.14, "C12": -0.03, "C14": -0.08, "C16": -0.1, "C18": -0.08, "C20": -0.12, "C22": -0.1, "C24": 0.04, "C27": 0.01, "C30": -0.08}, "work_function_eV": {"the_layer_alone": 4.28, "with_it": 3.81}, "wavenumbers_cm-1": "726i 75 81 84 95 120 125 150 156 161 170 185 188 223 229 245 258 286 324 329 377 396 430 488 503 536 542 561 590 633 664 670 692 754 767 783 795 826 832 853 863 878 893 913 951 970 976 998 1005 1015 1039 1052 1055 1072 1075 1104 1155 1162 1182 1210 1244 1254 1270 1299 1303 1308 1349 1358 1360 1364 1370 1380 1384 1415 1416 1431 1461 2585 2815 2849 2863 2906 2910 2942 2951 2953 2969 2989 3002 3010 3065 3121 3200", "to_the_nearest_spectators_Å": ["H13–H(l) 1.86", "H11–H(l) 2.21"], "structure_Å": "Rh1 0.00 0.00 0.82; C2 -3.74 -0.75 2.87; H3 -4.70 -1.23 2.62; H4 -2.94 -1.45 2.57; H5 -3.69 -0.61 3.96; C6 -3.59 0.58 2.17; H7 -4.02 0.19 0.85; H8 -4.44 1.26 2.30; C9 -2.30 1.24 2.18; C10 -2.09 2.66 1.90; H11 -2.89 3.41 2.13; C12 -0.71 2.91 2.12; H13 -0.23 3.88 2.00; C14 -0.06 1.73 2.52; H15 0.96 1.68 2.89; C16 -1.02 0.65 2.60; H17 -0.98 -0.16 3.32; C18 1.58 -2.41 1.34; H19 0.65 -2.98 1.19; C20 2.78 -3.20 1.39; H21 2.62 -4.29 1.30; C22 4.02 -2.71 1.94; H23 4.67 -3.47 2.40; C24 3.87 -1.48 2.84; H25 4.82 -0.94 2.95; H26 3.62 -1.88 3.85; C27 2.76 -0.49 2.42; H28 3.14 0.12 1.56; H29 2.62 0.25 3.23; C30 1.43 -1.13 2.03; H31 0.77 -1.26 2.91; Rh(s) -0.35 1.36 -1.43; Rh(s) 0.21 -1.29 -1.45; Rh(s) 2.07 0.48 -0.77; Rh(s) -2.56 0.85 0.10; Rh(s) -1.94 -1.74 -0.05; Rh(s) -4.44 -0.89 -0.78; Rh(s) -3.02 3.52 0.00; Rh(s) 2.54 -2.19 -0.63; Rh(s) 5.02 -2.94 0.04; H(l) 0.25 5.68 1.92; H(l) -2.13 5.44 2.60"}}, "notes": ["The two faces' tops are bound in unlike ways, so their difference includes a change of path.", "In RPBE the reactant lies above the free molecule at this structure, so barriers and rates from that state mean little there."], "doubts": ["Some of these results are doubtful; see the notes after them."], "notes_on_the_results": {"doubts": ["Rh(EtCp)(chd)* has a ring that lies on the surface, and holds its Rh by only one carbon, so it's well on the way to splitting.", "Rh(EtCp)(chd)* on the clean face has a ring that lies on the slab, and holds its Rh by only one carbon, so it's well on the way to splitting."]}, "run_times": ["a search for a fragment's layers with the learned potential PET-MAD (280 atoms): 9,642 s on 16 vCPUs (AMD EPYC).", "anneals by molecular dynamics, and relaxations with a learned potential, and not DFT (152 atoms): 129 s on one shared H100.", "relaxations with a learned potential, and not DFT (152 atoms): 2 s on one shared H100.", "rev-vdW-DF2 relaxation of a slab in our DFT code, 4 runs (152 atoms): 391 to 1,142 s each on 16 vCPUs (AMD EPYC).", "rev-vdW-DF2 single point on a slab in our DFT code, with a search for lower electronic states, 4 runs (152 to 183 atoms): 90 to 1,671 s each on 16 vCPUs (AMD EPYC, Intel Xeon).", "a search for a fragment's poses with the learned potential PET-MAD (151 atoms): 2,870 s on 16 vCPUs (Intel Xeon).", "a search for a step's saddles with the learned potential PET-MAD, 2 runs (151 to 183 atoms): 3,333 to 6,244 s each on 16 vCPUs (AMD EPYC, Intel Xeon).", "a search for a fragment's poses among spectators with the learned potential PET-MAD (183 atoms): 2,744 s on 16 vCPUs (AMD EPYC).", "rev-vdW-DF2 search for a saddle and its ends in our DFT code, with the learned potential PET-MAD choosing the steps (183 atoms): 4,709 s on 16 vCPUs (Intel Xeon).", "r²SCAN+rVV10 single point on a slab in our DFT code, with a search for lower electronic states, 2 runs (152 to 183 atoms): 285 to 420 s each on 16 vCPUs (AMD EPYC).", "optB88-vdW single point on a slab in our DFT code, with a search for lower electronic states, 2 runs (152 to 183 atoms): 146 to 181 s each on 16 vCPUs (AMD EPYC).", "RPBE single point on a slab in our DFT code, with a search for lower electronic states, 2 runs (152 to 183 atoms): 104 to 107 s each on 16 vCPUs (AMD EPYC).", "rev-vdW-DF2 force constants of an adsorbate by finite differences in our DFT code, 6 runs (183 atoms): 1,686 to 4,189 s each on 16 vCPUs (AMD EPYC, Intel Xeon)."]}